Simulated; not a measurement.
{"subject": "Diffusion of one Ir adatom on V(110)", "series": ["Adatoms on V(110), in which the adatom changes", "Ir adatoms on metals' bcc (110) faces, in which the substrate's metal changes"], "substrate": "The cell has V₆₄ and one adatom, in 10.25 × 10.25 Å at 109°, and is 21.7 Å high. It was cut from the bcc crystal (a = 2.959 Å in PBEsol), with close-packed rows along x, and its lowest 32 atoms are held. The clean slab was relaxed in each semilocal method, also from one random shake, which found nothing lower by over 0.02 eV. No other reconstruction was tried, whatever the real face does.", "method": {"PBEsol": "Plane-wave PAW in the DFT code, with a cutoff of 420 eV (the middle of a smooth one), 3 × 3 k-points centred on Γ, Gaussian smearing of 0.15 eV extrapolated to zero, and a dipole correction. Sites and saddles were run without spin, unless a test of each found a lower magnetic state. Each site and saddle is converged to 0.03 eV/Å on DFT's own forces, and each saddle's DFT curvature along its path is negative or nearly zero, unless a doubt says otherwise. Forces had an SCF tolerance of 1e-6 eV an atom, which is looser than the default. Each energy had the default, and the program's search for lower electronic states. In a magnetic slab that search keeps the order of the slab's moments.", "r²SCAN+rVV10": "Converged in the same way at its own lattice constant (+0.6%), with a cutoff of 570 eV. Its points began at PBEsol's, and it had no search of its own for other sites or paths.", "RPBE": "Converged in the same way at its own lattice constant (+2.1%), with a cutoff of 420 eV. Its points began at PBEsol's, and it had no search of its own for other sites or paths.", "search": "The learned potential PET-OMat-S v1.0.0 and then PET-OMAD-S v1.0.0, corrected to this case's 10 PBEsol points, proposed the structures. From 6 unlike places it found 1 site and traced 2 paths between sites, and 2 exchanges with one surface atom, of which DFT followed the lowest if it came within about 0.6 eV of the hops. Every energy here is DFT's, but which sites a saddle joins, and the stability of each point in other directions, rest on that corrected potential. An exchange that DFT didn't follow can still end far below the adatom's lowest site.", "left_out": "The energies have no zero-point or thermal part, and no spin–orbit coupling. The cell is neutral, and the surface has no defects but those named."}, "known_errors": ["Against 87 measured barriers on flat faces, mostly of metals, r²SCAN+rVV10's median error is 26% (0.08 eV), more often too high than too low, which misses our mark of 20%. Between cases that share an adatom or a substrate and differ by over 0.1 eV, it has the right order in 169 of 186 pairs, with a mean error of 47% of the mean difference. The measurements have errors too, and those of different laboratories sometimes differ severalfold. On the 67 that all three have, the median errors are 25% in r²SCAN+rVV10, 26% in PBEsol and 19% in RPBE.", "Against 26 measured adsorption energies of metal atoms, nearly all on metals, r²SCAN+rVV10's median error is 26% (0.53 eV; always guessing the measured median gives 15%), and it binds too strongly in 21. That misses our mark of 10%.", "A harder search from other starts, begun on another potential, was made for 24 random cases of this sort. It changed none of 31 barriers by over 0.03 eV, and 2 more had a value in only one of the searches. Rearranged structures are only met by chance, and it met one over 0.1 eV below the usual search's lowest in 1 of those cases. In one its lowest site was 1.6 eV (20%) higher.", "In 15 random cases on flat metals, two more layers with a finer k-mesh and more vacuum changed barriers by a mean of 0.01 eV (2% of their mean size) and at most 0.03 eV, and adsorption energies by a mean of 0.04 eV (1% or less of their mean size) and at most 0.14 eV. In 1 case the larger cell gave no barrier. In one more the two cells' lowest sites were unlike structures, 2.8 eV apart.", "In 11 random cases on flat metals, a wider cell changed barriers by a mean of 0.01 eV (3% of their mean size) and at most 0.07 eV, and adsorption energies by a mean of 0.04 eV (1% of their mean size) and at most 0.11 eV. In one more the two cells' lowest sites were unlike structures, 1.1 eV apart."], "meanings": "An adsorption energy is from the clean slab and the free atom, and is negative where the atom binds. A barrier for hopping is the highest saddle on the lowest route that was found from the adatom's lowest site to a copy of it, less that site's energy. A structure counts as rearranged, and not as a site, if an atom of the slab has left its place, or if the adatom lies over 2 Å below where it would touch the slab from above (by covalent radii).", "doubts": ["Some of these results are doubtful; see the notes after them."], "energies_eV": {"barrier for hopping, in the easiest direction": {"PBEsol": 0.48, "r²SCAN+rVV10": 0.456, "RPBE": 0.475}, "adsorption energy": {"PBEsol": -8.79, "r²SCAN+rVV10": -7.937, "RPBE": -7.413}}, "agreement_between_methods": ["The barrier for hopping spans 0.024 eV among these 3 methods, or 5% of their mean size.", "The adsorption energy spans 1.377 eV among these 3 methods, or 17% of their mean size.", "They agree on the sign of each energy that more than one of them gives."], "rates_per_second": {"about": "At 25, 100, 250 and 400 °C, for crossing one copy of that saddle from the site that its barrier counts from, by transition-state theory with no tunnelling or recrossing. Every method takes PBEsol's prefactors, which treat the adatom alone, on a held slab, as a quantum harmonic oscillator. The prefactors haven't been checked against measurements, and an error of 0.1 eV in a barrier changes a rate 49-fold at 25 °C and 5.6-fold at 400 °C.", "hopping, in the easiest direction": {"prefactor": "1.4e12, 1.4e12, 1.4e12, 1.4e12 (from vibrations of 1.4, 3.1 and 5.2 THz at the site, and 3.0 and 5.2 THz across the saddle)", "PBEsol": "1.1e4, 4.6e5, 3.3e7, 3.6e8", "r²SCAN+rVV10": "2.8e4, 9.8e5, 5.7e7, 5.4e8", "RPBE": "1.3e4, 5.4e5, 3.7e7, 3.9e8", "fastest_over_slowest": "2.5, 2.1, 1.7, 1.5"}}, "routes_in_PBEsol": {"barrier for hopping, in the easiest direction": "Routes of this height span the whole plane. On the corrected potential one of them has 1 move, of 2.6 Å, and advances by (-0.8, 2.4) Å."}, "sites_and_saddles_in_PBEsol": {"lowest site": {"place": "a long bridge (the lattice's own site)", "nearest_neighbours_A": "2 V at 2.29, 1 V at 2.61, 1 V at 2.62", "height_over_the_clean_slab's_outermost_atom_A": 1.7, "most_displaced_atom_of_the_slab": "V, by 0.12 Å", "adatom's_Bader_charge_e": -1.04, "adatom's_Hirshfeld_moment_muB": 0.0, "change_in_the_work_function_eV": -0.22, "atoms_around_the_adatom_A": "Ir 0.00 0.00 0.00; V 0.88 1.25 -1.70; V -0.89 -1.25 -1.70; V 1.70 -1.20 -1.58; V -1.70 1.20 -1.58; V 0.00 0.00 -3.71; V 3.43 1.17 -1.68; V 0.04 -3.62 -1.68; V -0.05 3.63 -1.68; V -3.43 -1.17 -1.68"}, "saddle of the hop": {"energy_over_the_lowest_site_eV": 0.48, "place": "a short bridge", "nearest_neighbours_A": "2 V at 2.26", "height_over_the_clean_slab's_outermost_atom_A": 1.71, "most_displaced_atom_of_the_slab": "V, by 0.22 Å", "adatom's_Bader_charge_e": -1.03, "adatom's_Hirshfeld_moment_muB": 0.0, "change_in_the_work_function_eV": -0.21, "adatom's_rough_share_of_the_motion_along_the_path": 0.9, "atoms_around_the_adatom_A": "Ir 0.00 0.00 0.00; V -1.44 0.07 -1.74; V 1.44 -0.07 -1.74; V 0.39 2.25 -1.57; V -0.39 -2.25 -1.57; V -2.20 2.46 -1.67; V 2.20 -2.46 -1.67; V -0.41 1.22 -3.70; V 0.42 -1.22 -3.70; V -2.95 -2.40 -1.69; V 2.95 2.39 -1.69"}}, "clean_surface": {"work_function_eV": {"PBEsol": 4.88, "r²SCAN+rVV10": 4.93, "RPBE": 4.61}, "top_layer's_d_band_centre_from_the_Fermi_level_eV": {"PBEsol": {"V": 0.76}}, "largest_Hirshfeld_moment_of_an_atom_muB": {"PBEsol": 0.0, "r²SCAN+rVV10": 1.69, "RPBE": 0.61}}, "free_atom": {"moment_muB": {"PBEsol": 3.0, "r²SCAN+rVV10": 3.0, "RPBE": 3.0}}, "notes_on_the_results": {"doubts": ["The clean slab is magnetic in r²SCAN+rVV10 (up to 1.69 μB on an atom) and RPBE (up to 0.61 μB on an atom), but not in PBEsol. That magnetism may be an error of the functional, which its values then carry."]}, "run_times": ["r²SCAN+rVV10 relaxation of a bulk metal in the DFT code (1 atoms): 10 s on 8 vCPUs (AMD EPYC).", "r²SCAN+rVV10 relaxation of a clean slab (64 atoms): 3,314 s on 16 vCPUs (AMD EPYC).", "PBEsol relaxation of a bulk metal in the DFT code (1 atoms): 11 s on 8 vCPUs (AMD EPYC).", "PBEsol relaxation of a clean slab, 2 runs (64 atoms): 143 to 254 s each on 16 vCPUs (AMD EPYC).", "search for sites and paths on the learned potential PET-OMat-S v1.0.0 (65 atoms): 118 s on 8 vCPUs (Intel Xeon).", "PBEsol single points that steer the search in the DFT code, 3 runs (65 atoms): 10 to 18 s each on one H100.", "search for sites and paths on the learned potential PET-OMAD-S v1.0.0, corrected to the DFT points so far, 2 runs (65 atoms): 146 to 242 s each on 8 vCPUs (AMD EPYC, Intel Xeon).", "PBEsol points that settle a minimum, and its search for lower states, in the DFT code (65 atoms): 33 s on one H100.", "PBEsol points that settle a saddle, and its search for lower states, in the DFT code (65 atoms): 32 s on one H100.", "PBEsol single point of a clean slab, with the search for lower states, in the DFT code (64 atoms): 211 s on 16 vCPUs (AMD EPYC).", "PBEsol states of a free atom in the DFT code (1 atoms): 30 s on 8 vCPUs (AMD EPYC).", "PBEsol single points for the adatom's vibrations in the DFT code, 2 runs (65 atoms): 18 s each on one H100.", "r²SCAN+rVV10 single point of a clean slab, with the search for lower states, in the DFT code (64 atoms): 36 s on one H100.", "r²SCAN+rVV10 states of a free atom in the DFT code (1 atoms): 242 s on 8 vCPUs (AMD EPYC).", "r²SCAN+rVV10 points that settle a minimum, and its search for lower states, in the DFT code (65 atoms): 62 s on one H100.", "r²SCAN+rVV10 points that settle a saddle, and its search for lower states, in the DFT code (65 atoms): 106 s on one H100.", "RPBE relaxation of a bulk metal in the DFT code (1 atoms): 10 s on 8 vCPUs (AMD EPYC).", "RPBE relaxation of a clean slab, 2 runs (64 atoms): 353 to 383 s each on 16 vCPUs (AMD EPYC).", "RPBE single point of a clean slab, with the search for lower states, in the DFT code (64 atoms): 347 s on 16 vCPUs (AMD EPYC).", "RPBE states of a free atom in the DFT code (1 atoms): 49 s on 8 vCPUs (AMD EPYC).", "RPBE points that settle a minimum, and its search for lower states, in the DFT code (65 atoms): 73 s on one H100.", "RPBE points that settle a saddle, and its search for lower states, in the DFT code (65 atoms): 63 s on one H100."]}